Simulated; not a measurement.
{"formula": "Y2HfIr2In3", "space_group": "Amm2", "property": "optical response and colour of a metal", "method": {"name": "r²SCAN", "program": "dft", "known_error": "In our tests on 21 metals, its reflectance near 633 nm missed the measured one by 4 percentage points in the median, but by 19 to 28 in copper, TiN and AuAl₂, and in an earlier test by 38 in VN."}, "notes": ["The spectrum is that of independent particles, without local fields or spin–orbit coupling. The free electrons' damping isn't calculated, but taken as 0.1 eV. The transitions between bands are smeared by 0.1 eV, and their lifetimes, which would smooth peaks and dips, are left out.", "A reflectance is a flat surface's at normal incidence, and the colour is that of its mirror reflection in daylight. They and ε are means over polarisations. The film is free-standing and has that mean ε, and the sunlight is AM1.5G. The sphere is far smaller than the wavelength, and a value for a range is a mean over photon energy.", "The lowest plasmon is taken as the first energy at which ε₁ rises through zero with an ε₂ under 2, or under 5 if that zero is sharp. The strongest peak of energy loss can lie far higher. Over 8 eV ε₁ often grazes zero, so the plasmon can be many eV wide, and another zero could have counted. Its energy hasn't been tested against measurement."], "structure": {"cell": {"a": 3.491, "b": 13.123, "c": 7.633}, "sites": [["Y", "4d", 0, 0.2103, 0], ["Hf", "2a", 0, 0, 0.3579], ["Ir", "4e", 0.5, 0.1537, 0.2952], ["In", "2b", 0.5, 0, 0.0207], ["In", "4e", 0.5, 0.1139, 0.6686]], "relaxed_in": "r²SCAN", "starting_structure": "a calculated one from the Open Quantum Materials Database"}, "values": {"unscreened_plasma_energy_of_free_electrons_eV": 3.59, "least_unscreened_plasma_energy_over_polarisations_eV": 2.78, "polarisation_of_plasmon_and_onset": "along a", "lowest_plasmon_eV": 14.07, "interband_onset_eV": null, "reflectance_percent": {"450 nm": 50, "550 nm": 56, "633 nm": 57, "650 nm": 57}, "permittivity_at_633_nm": {"ε1": -2.5, "ε2": 20}, "interband_ε2": {"0.5 eV": 101, "0.75 eV": 61, "1 eV": 42, "1.25 eV": 36, "1.5 eV": 26, "2 eV": 20, "3 eV": 14, "5 eV": 8.2}, "plasmonic_quality_−ε1/ε2_at_633_nm": 0.12, "colour_CIELAB": {"L*": 79, "a*": -1, "b*": 5, "C*": 5}, "sunlight_absorbed_by_an_opaque_piece_percent": 38, "daylight_through_a_10_nm_film_percent": 24, "width_of_hyperbolic_range_eV": 0.0, "absorption_of_a_small_sphere_in_water_um2_per_um3": {"400 to 700 nm": 17, "700 to 1350 nm": 4.6}, "mean_interband_ε2_from_800_to_2500_nm": 49}, "ground_state": {"method": "r²SCAN", "program": "dft", "energy_above_hull_meV_per_atom": 98, "magnetic_order": "none"}, "notes_on_the_results": {"notes": ["The free electrons' plasma energy is 3.59 eV (4.7 along a, 2.8 along b and 2.9 along c). The plasmon is given for light polarised along a, where the crystal conducts best. That polarisation's ε₁ first rises through zero at 3.17 eV, but with an ε₂ of 11 that is too damped to count as a plasmon. The lowest zero that is sharp, or has little loss, is the plasmon at 14.07 eV.", "For light polarised along a, the ε₂ of the transitions between bands is already over 1 at 0.3 eV, the lowest energy that is looked at, so no onset is given. A clear window, in which it stays under 1 just above the plasmon, is looked for only where the plasmon lies under 5 eV.", "At 633 nm, by axis, ε is −4.4 + 14i along a, −3.2 + 23i along b and 0.17 + 24i along c. Depending on the polarisation, it reflects 55% along a, 58% along b and 56% along c, a contrast of 3 points.", "The absorption of a small sphere of it in water has no strong, clear peak between 0.5 and 5 eV, but rises to 65 μm² per μm³ by 5 eV. The sphere's plasmon needs ε₁ near −3.5 and a small ε₂.", "From 3.42 eV to 3.79 eV, ε₁ is negative for one polarisation and positive for another, and that is the widest of several such stretches. But to count as hyperbolic it has to be larger in size than ε₂ in both, and no such range is 0.05 eV wide. Within that stretch it comes nearest at 3.64 eV, where ε is 0.91 + 11i along a, −1.9 + 11i along b and −3.1 + 13i along c."]}, "run_times": {"this_property": ["r²SCAN single point with independent-particle optics (8 atoms, 336 k-points, 84-point k-mesh for the optics, 138 bands, k·p interpolation between the k-points): 82 s on 4 vCPUs (AMD EPYC)."]}}